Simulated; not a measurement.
{"formula": "Cr2Pt9Ge", "space_group": "P4/mmm", "property": "electric field gradients and quadrupole couplings", "method": {"name": "r²SCAN", "program": "dft", "known_error": "These runs use the DFT code's usual PAW data, as the ground state did."}, "notes": ["The gradients are for atoms at rest. Vzz is the tensor's principal value of largest size. A coupling is the size of eQVzz/h, for the isotope's tabulated quadrupole moment Q (Stone, IAEA, INDC(NDS)-0833, 2021). A site's number counts its element's sites in the structure's order.", "Spin–orbit coupling is left out, which can move the gradients at and beside Pt. In our tests it moved some heavy elements' by next to nothing, and Bi's in Bi₂Se₃ by over half.", "The gradients are those of the magnetic state, whose order, uneven filling of the orbitals or slight distortion can give a site a gradient or an asymmetry that the structure's symmetry forbids. Where it makes a site's atoms differ, the largest is given. An NQR line leaves out the hyperfine field of that order, which would split it.", "The remaining notes are on the crystal's structure and ground state.", "r²SCAN puts the magnetic metals Cr, Fe and Co too low in energy beside many of their compounds, so one that has been made can seem unstable, most of all where that element is among its competing phases.", "r²SCAN can give a metal moments that are too large, or that the real one lacks, and can choose the wrong order."], "caution": "Some of these results are doubtful; see the notes after them.", "structure": {"cell": {"a": 3.908, "c": 11.739}, "sites": [["Cr", "2g", 0, 0, 0.3374], ["Pt", "1c", 0.5, 0.5, 0], ["Pt", "2e", 0, 0.5, 0.5], ["Pt", "2h", 0.5, 0.5, 0.3333], ["Pt", "4i", 0, 0.5, 0.1685], ["Ge", "1a", 0, 0, 0]], "relaxed_in": "r²SCAN", "starting_structure": "a calculated one from the Alexandria database"}, "values": {"sites": {"Cr": {"Vzz_1e21_V_per_m2": 0.06, "asymmetry": 0.0, "isotope": "53Cr", "quadrupole_coupling_size_MHz": 0.203, "highest_NQR_line_MHz": 0.101}, "Pt1": {"Vzz_1e21_V_per_m2": -18.5, "asymmetry": 0.0, "Vzz_axis": "along c"}, "Pt2": {"Vzz_1e21_V_per_m2": -4.97, "asymmetry": 0.17, "Vzz_axis": "at right angles to c"}, "Pt3": {"Vzz_1e21_V_per_m2": -3.02, "asymmetry": 0.0, "Vzz_axis": "along c"}, "Pt4": {"Vzz_1e21_V_per_m2": -10.6, "asymmetry": 0.08, "Vzz_axis": "at right angles to c"}, "Ge": {"Vzz_1e21_V_per_m2": 0.22, "asymmetry": 0.0, "isotope": "73Ge", "quadrupole_coupling_size_MHz": 1.06, "highest_NQR_line_MHz": 0.177}}}, "ground_state": {"method": "r²SCAN", "program": "dft", "energy_above_hull_meV_per_atom": 40, "magnetic_order": "ferromagnetic", "kind_of_order_is_decided_in_this_method": false}, "notes_on_the_results": {"notes": ["At Pt3, a coarser mesh of k-points changes the gradient by 6%.", "By Löwdin's projections in the DFT code, Pt1's d orbitals hold 9.00 electrons, and dxy + dx²−y² − (dxz + dyz)/2 − dz² is +0.02, with z along the axis of Vzz; Pt2's d orbitals hold 8.95 electrons, and dxy + dx²−y² − (dxz + dyz)/2 − dz² is +0.03, with z along the axis of Vzz; Pt4's d orbitals hold 8.98 electrons, and dxy + dx²−y² − (dxz + dyz)/2 − dz² is +0.06, with z along the axis of Vzz. These counts move charge from anions to cations, so they compare only between sites with like neighbours, and to about 0.03 electron. A positive imbalance makes Vzz more positive, but uneven p orbitals, which aren't counted, often outweigh it.", "The gradient at Pt1, Pt2, Pt3 and Pt4 is what is left of large parts that cancel.", "At Cr and Ge, a coarser mesh of k-points may change the gradient by up to a quarter, or by 0.04 × 10²¹ V/m² where it is small.", "We haven't compared a gradient at Pt1, Pt2, Pt3 and Pt4 with measurement, so the known error doesn't cover it.", "The remaining notes are on the crystal's structure and ground state.", "The magnetic order is undecided, since the lowest states are too close to rank with confidence."]}, "run_times": {"this_property": ["r²SCAN single point with electric field gradients (12 atoms, 1,024 k-points, spin-polarised): 98 s on 16 vCPUs (Intel Xeon).", "r²SCAN single point with electric field gradients on a coarser k-mesh as a check (12 atoms, 486 k-points, spin-polarised): 2.1 min on 4 vCPUs (Intel Xeon).", "r²SCAN single point (12 atoms, 648 k-points, spin-polarised): 47 s on 16 vCPUs (AMD EPYC).", "Together these used 47 vCPU-minutes."]}}